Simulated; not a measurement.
{"formula": "K2TlCu2Cl6", "space_group": "C2/m", "property": "Bader charges", "method": {"name": "r²SCAN+U+rVV10 (U = 3 eV on Cu), with Bader's analysis of the density", "program": "our DFT code", "known_error": "In our tests on over 100 crystals, our DFT code's and VASP's mean charges of an element differed by 0.01 e in the median, and by about 0.3 e at most, in perchlorates, where our DFT code's match a calculation with all the electrons."}, "notes": ["A Bader charge is not an oxidation state: in a salt it's usually smaller, and in an alloy it also counts how the atoms share the space.", "Our own script averages the atoms' charges, and gives any maximum of the density on a bond between two like atoms of a non-metal or metalloid to those atoms.", "Electrons between the atoms, as in an electride, count as an atom's unless the density has a maximum there.", "The values leave out spin–orbit coupling.", "The remaining notes are on the crystal's structure and ground state.", "r²SCAN+U+rVV10 can choose the wrong magnetic order, or give one to a crystal that really has none."], "caution": "The crystal's structure or ground state is in some doubt; see the notes after the results.", "structure": {"cell": {"a": 12.401, "b": 6.992, "c": 7.818, "beta": 113.47}, "sites": [["K", "4i", 0.216, 0, 0.7036], ["Tl", "2a", 0, 0, 0], ["Cu", "4i", 0.4634, 0, 0.3056], ["Cl", "4i", 0.2748, 0, 0.1329], ["Cl", "8j", 0.082, 0.253, 0.3538]], "relaxed_in": "r²SCAN+U+rVV10 (U = 3 eV on Cu)", "starting_structure": "a calculated one from the Alexandria database"}, "values": {"mean_charges_e": {"K": 0.88, "Tl": 0.75, "Cu": 0.75, "Cl": -0.67}, "mean_basin_volumes_Å3": {"K": 22.6, "Tl": 32.4, "Cu": 15.1, "Cl": 33.1}}, "ground_state": {"method": "r²SCAN+U+rVV10", "program": "our DFT code", "energy_above_hull_meV_per_atom": 95, "magnetic_order": "ferromagnetic", "kind_of_order_is_decided_in_this_method": false}, "notes_on_the_results": {"notes": ["The remaining notes are on the crystal's structure and ground state.", "The magnetic order is undecided, since the lowest states are too close to rank with confidence.", "The ground state's Fermi level lies about 0.3 eV below a gap of about 3.4 eV, with 1 hole between them for every 11 atoms.", "The crystal comes out as a metal with its U, which suits insulators: a U favours moments, and an order of charges or orbitals that would open a gap can be missed."]}, "run_times": {"this_property": ["Our DFT code, r²SCAN+U+rVV10 single point with Bader charges (11 atoms, 384 k-points, spin-polarised): 1.7 min on 16 vCPUs (Intel Xeon)."]}}